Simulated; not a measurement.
{"formula": "K3CePu2Se6", "space_group": "C2/m", "property": "relaxed structure and formation energy", "method": {"name": "r²SCAN+rVV10", "program": "dft", "known_error": "On compounds of Pa to Cm in our tests, with or without rVV10, it missed over 50 measured formation enthalpies by 0.07 to 0.08 eV per atom and 147 volumes by 2.2% on average."}, "notes": ["A learned potential took the relaxation's first steps, and DFT finished it. No distortion of lower symmetry was looked for, except any that an order of spins or orbitals brings, so the crystal may be unstable against one.", "The values with spin–orbit coupling rest on a further run, with no atom moved and the spins started along c. All the others leave it out. With Pa to Cm we haven't tested the coupling's effect on the formation energy against measurement, and it can differ much between functionals and between programs.", "The hull is built from a list of measured and predicted phases of these elements, in the same method. Most of those were relaxed by a learned potential and then loosely by DFT, which in a few left the potential's cell as it was.", "In our tests the cohesive energies of Th to Cm missed by up to 1 eV per atom.", "The density takes Pu's mass number as 244.", "A label such as K1 counts that element's sites, in the structure's order.", "The formation energy is relative to bcc K, fcc Ce, distorted δ-Pu (not its usual form, antiferromagnetic in r²SCAN+rVV10, unlike the real metal) and trigonal Se.", "Our list of phases has no other structure of this formula, so none was compared.", "r²SCAN leaves the 4f electron of trivalent Ce at the Fermi level, which can make an insulator a metal. A partly filled 4f shell has several states in r²SCAN, and a calculation can end in one that is up to 0.1 eV per atom above the lowest.", "A partly filled 5f shell has several states in r²SCAN, and a calculation can end in one that is up to 0.1 eV per atom above the lowest, with another gap and another ranking of the magnetic orders.", "The moments on plutonium are the spins alone, without the orbital moment, which opposes the spin and is usually as large or larger. The real moments on plutonium, and their order, may be quite different, or they may vanish. With five 5f electrons plutonium's real moment is about 1 μB at most, and with six it is zero, so a larger spin here doesn't mean a larger real moment.", "Plutonium has no stable isotope, so this crystal is radioactive.", "r²SCAN+rVV10 can choose the wrong magnetic order, or give one to a crystal that really has none.", "The moment on Ce is the spin alone, without the orbital moment, which opposes the spin and is usually larger."], "caution": "Some of these results are doubtful; see the notes after them.", "values": {"formation_energy_eV_per_atom": -1.901, "energy_above_hull_meV_per_atom": 0, "cohesive_energy_eV_per_atom": 4.46, "band_gap_eV": 0.3, "gap_is_direct": true, "least_direct_gap_eV": 0.3, "density_g_per_cm3": 5.55, "volume_Å3_per_atom": 30.39, "magnetic_order": "ferromagnetic", "kind_of_order_is_decided_in_this_method": false, "net_moment_μB_per_formula_unit": 11.0, "formation_energy_with_spin_orbit_eV_per_atom": -1.886, "band_gap_with_spin_orbit_eV": 0.38, "dimensions_of_bonding": 3, "is_polar": false, "nearest_neighbours_Å": {"Pu–Se": 2.94, "Ce–Se": 2.98, "K–Se": 3.28}, "neighbours": {"K1": "6 Se (2 at 3.28 and 4 at 3.32 Å) [KSe₆ octahedron, angles 81 to 99°]", "K2": "6 Se (2 at 3.29, 2 at 3.31 and 2 at 3.32 Å) [KSe₆ octahedron, angles 81 to 99°]", "Ce": "6 Se at 2.98 Å [CeSe₆ octahedron, angles 85 to 95°]", "Pu": "6 Se (2 at 2.94 and 4 at 2.95 Å) [PuSe₆ octahedron, angles 85 to 94°]", "Se1": "2 Pu at 2.95 Å, 1 Ce at 2.98 Å and 3 K (1 at 3.28 and 2 at 3.32 Å)", "Se2": "2 Pu at 2.94 and 2.95 Å, 1 Ce at 2.98 Å and 3 K (1 at 3.29, 1 at 3.31 and 1 at 3.32 Å)"}, "lowest_mixture_of_other_formulas": [{"formula": "KPuSe2", "space_group": "R-3m", "share_of_atoms": 0.667, "formation_energy_eV_per_atom": -1.837, "structure_is_from": "Alexandria"}, {"formula": "KCeSe2", "space_group": "R-3m", "share_of_atoms": 0.333, "formation_energy_eV_per_atom": -2.028, "structure_is_by_analogy": true}], "energy_above_that_mixture_meV_per_atom": 0}, "structure": {"cell": {"a": 7.454, "b": 13.026, "c": 7.92, "beta": 108.46}, "sites": [["K", "2a", 0, 0, 0], ["K", "4g", 0, 0.334, 0], ["Ce", "2d", 0, 0.5, 0.5], ["Pu", "4h", 0, 0.1668, 0.5], ["Se", "4i", 0.2323, 0, 0.7112], ["Se", "8j", 0.239, 0.3316, 0.7113]], "relaxed_in": "r²SCAN+rVV10", "before_relaxation": {"source": "a calculated one from the Alexandria database", "space_group": "C2/m", "cell": {"a": 7.475, "b": 12.947, "c": 8.046, "beta": 108.04}, "sites": [["K", "2a", 0, 0, 0], ["K", "4g", 0, 0.3332, 0], ["Ce", "2d", 0, 0.5, 0.5], ["Pu", "4h", 0, 0.1667, 0.5], ["Se", "4i", 0.2337, 0, 0.7058], ["Se", "8j", 0.2361, 0.3326, 0.7058]]}}, "notes_on_the_results": {"notes": ["Through its 6 Se, Ce shares edges with 6 Pu. Through its 6 Se, Pu shares edges with 3 Ce and 3 Pu. That count leaves out K.", "The magnetic order is undecided, since the lowest states are too close to rank with confidence.", "The band gap is direct, at the zone-boundary point k = (0, 0, 0.5). Both edges of the gap belong to the majority spin. The valence bands are as high at Γ, to within 0.01 eV. r²SCAN puts the filled 5f levels of plutonium too high and the empty ones too low, so the real gap may be much wider than r²SCAN's. Here k is in the reciprocal axes of the conventional cell.", "Spin–orbit coupling changes the gap by at most a third, and on average narrows the direct gaps by under a third of the least one, so the bands are taken not to be inverted by it.", "A run with spin–orbit coupling can settle in several states, so it was started both afresh and from the saved density of a run without the coupling. The start from the density gives the values with the coupling, since it ended 27 meV per Ce or Pu atom below the fresh start, which had a gap of 0.35 eV. These starts can't rule out a still lower state. Each run that read the density was on the DFT code, and its time includes a repeat of the run that saved it."]}, "run_times": {"relaxation_and_ground_state": ["The learned potential PET-OMat, first guess at the structure, which DFT may not use (12 atoms): 10 s on 4 vCPUs (AMD EPYC).", "r²SCAN+rVV10 single point, 4 runs (12 atoms, spin-polarised): from 2.0 min (36 k-points, light settings) to 14 min (3×3×3 k-mesh) on 4 vCPUs (Intel Xeon), summing to 22 min.", "r²SCAN+rVV10 single point, 17 runs (spin-polarised): from 34 s (12 atoms, 4×4×4 k-mesh, light settings) to 21 min (48 atoms, 16 k-points, light settings) on 16 vCPUs, summing to 75 min.", "r²SCAN+rVV10 single point, 2 runs (spin-polarised): 34 min (24 atoms, 80 k-points) and 2.8 h (48 atoms, 40 k-points) on 32 vCPUs (Intel Xeon).", "r²SCAN+rVV10 relaxation, with its SCF unconverged, 2 runs (spin-polarised): 3.5 min (12 atoms, 60 k-points) and 18 min (48 atoms, 16 k-points) on 16 vCPUs.", "r²SCAN+rVV10 relaxation, 4 runs (spin-polarised): from 4.1 min (24 atoms, 80 k-points, 2 steps) to 15 min (12 atoms, 60 k-points, 7 steps) on 16 vCPUs, summing to 30 min.", "r²SCAN+rVV10 relaxation (48 atoms, 16 k-points, spin-polarised, 4 steps): 91 min on 32 vCPUs (AMD EPYC).", "r²SCAN+rVV10 single point, with its SCF unconverged, 2 runs (spin-polarised): 9.2 min (24 atoms, 80 k-points) and 55 min (48 atoms, 40 k-points) on 16 vCPUs (AMD EPYC).", "r²SCAN+rVV10 single point with band energies, 3 runs (12 atoms, spin-polarised): from 82 s (36 k-points, bands at 15 k-points) to 15 min (160 k-points, bands at 136 k-points) on 16 vCPUs, summing to 18 min.", "r²SCAN+rVV10+SOC single point with band energies, 2 runs (12 atoms, 36 k-points): 11 min (bands at 15 k-points) and 19 min (with a search for the band edges over many further k-points) on 16 vCPUs (AMD EPYC).", "r²SCAN+rVV10+SOC single point with band energies, 2 runs (12 atoms, 36 k-points): 17 min (bands at 15 k-points) and 91 min (with a search for the band edges over many further k-points) on 4 vCPUs (Intel Xeon).", "Together these used 227 vCPU-hours."]}}